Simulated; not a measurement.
{"formula": "AcBO3", "space_group": "Pnma", "property": "relaxed structure and formation energy", "method": {"name": "r²SCAN", "program": "dft", "known_error": "On oxides and halides in our tests, it missed measured formation enthalpies by 0.07 eV per atom and volumes by 1% on average."}, "notes": ["A learned potential took the relaxation's first steps, and DFT finished it. No distortion of lower symmetry was looked for, except any that an order of spins or orbitals brings, so the crystal may be unstable against one.", "The values with spin–orbit coupling rest on a further run, with no atom moved. All the others leave it out.", "The hull is built from a list of measured and predicted phases of these elements, in the same method. Most of those were relaxed by a learned potential and then loosely by DFT, which in a few left the potential's cell as it was.", "A label such as O1 counts that element's sites, in the structure's order.", "The formation energy is relative to fcc Ac, α-rhombohedral B and O₂ molecules.", "Actinium has no stable isotope, so this crystal is radioactive.", "The gap in r²SCAN is typically 20 to 30% too narrow, by our tests."], "values": {"formation_energy_eV_per_atom": -3.366, "energy_above_hull_meV_per_atom": 0, "cohesive_energy_eV_per_atom": 7.01, "band_gap_eV": 5.64, "gap_is_direct": true, "least_direct_gap_eV": 5.64, "density_g_per_cm3": 7.01, "volume_Å3_per_atom": 13.54, "magnetic_order": "none", "formation_energy_with_spin_orbit_eV_per_atom": -3.362, "band_gap_with_spin_orbit_eV": 5.63, "least_direct_gap_with_spin_orbit_eV": 5.63, "dimensions_of_bonding": 3, "is_polar": false, "nearest_neighbours_Å": {"B–O": 1.37, "Ac–O": 2.55}, "neighbours": {"Ac": "9 O at 2.55 to 2.79 Å", "B": "3 O (1 at 1.37 and 2 at 1.38 Å)", "O1": "1 B at 1.37 Å and 3 Ac (1 at 2.55 and 2 at 2.79 Å)", "O2": "1 B at 1.38 Å and 3 Ac (1 at 2.59, 1 at 2.68 and 1 at 2.70 Å)"}, "shortest_distances_of_other_pairs_Å": {"Ac–B": 3.08}, "lowest_mixture_of_other_formulas": [{"formula": "Ac2B4O9", "space_group": "P-1", "share_of_atoms": 0.75, "formation_energy_eV_per_atom": -3.095, "structure_is_by_analogy": true}, {"formula": "Ac2O3", "space_group": "P-3m1", "share_of_atoms": 0.25, "formation_energy_eV_per_atom": -3.6, "structure_is_from": "the Materials Project"}], "energy_above_that_mixture_meV_per_atom": -145}, "structure": {"cell": {"a": 6.106, "b": 5.215, "c": 8.501}, "sites": [["Ac", "4c", 0.2443, 0.25, 0.0842], ["B", "4c", 0.0824, 0.25, 0.7406], ["O", "4c", 0.0951, 0.25, 0.5793], ["O", "8d", 0.0856, 0.022, 0.8223]], "relaxed_in": "r²SCAN", "before_relaxation": {"source": "a guess, made by putting other elements into another crystal's structure, and relaxing or resizing it with learned potentials", "space_group": "Pnma", "cell": {"a": 5.806, "b": 5.276, "c": 8.597}, "sites": [["Ac", "4c", 0.2439, 0.25, 0.0845], ["B", "4c", 0.0927, 0.25, 0.7419], ["O", "4c", 0.1038, 0.25, 0.5825], ["O", "8d", 0.0949, 0.0246, 0.8231]]}}, "notes_on_the_results": {"notes": ["Through its 9 O, Ac shares edges with 6 Ac and 3 B, and corners with 6 Ac and 3 B. Through its 3 O, B shares edges with 3 Ac, and corners with 3 Ac.", "Another structure of this formula, one built by analogy with a form of CeBO₃, in space group P2_1/m, lies 16 meV per atom above the crystal.", "No moments survive from a start with parallel spins.", "The band gap is direct, at Γ."]}, "run_times": {"relaxation_and_ground_state": ["The learned potential PET-MAD, first guess at the structure, which DFT may not use (20 atoms): 17 s on 4 vCPUs (AMD EPYC).", "r²SCAN single point, 3 runs (20 atoms): from 16 s (24 k-points) to 39 s (144 k-points) on 4 vCPUs, summing to 80 s.", "r²SCAN relaxation (20 atoms, 36 k-points, 11 steps): 2.7 min on 4 vCPUs (Intel Xeon).", "r²SCAN single point with band energies (20 atoms, 36 k-points, bands at 72 k-points): 25 s on 16 vCPUs (Intel Xeon).", "r²SCAN single point with band energies (20 atoms, 36 k-points, bands at 4 k-points): 27 s on 4 vCPUs (Intel Xeon).", "r²SCAN+SOC single point with band energies (20 atoms, 24 k-points, bands at 13 k-points): 38 s on 16 vCPUs (AMD EPYC).", "Together these used 36 vCPU-minutes."]}}